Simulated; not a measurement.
{"formula": "MgGa2O4", "space_group": "P4_122", "property": "spin–orbit splittings at the band edges", "method": {"name": "r²SCAN with spin–orbit coupling", "program": "dft", "known_error": "In our tests on 11 semiconductors with no atom heavier than tellurium, r²SCAN's split-off energies were typically 5% under the measured ones (in Carrier and Wei, arXiv:cond-mat/0403409), while its gaps are usually too narrow, and its spin splittings have had only one test against measurement (Sakano et al., arXiv:1205.3005)."}, "notes": ["The bands, and so the gap, were made self-consistent with spin–orbit coupling, with no atom moved.", "The remaining notes are on the crystal's structure and ground state.", "The gap in r²SCAN is typically 20 to 30% too narrow, by our tests."], "values": {"r²SCAN_gap_without_the_coupling_eV": 3.68, "r²SCAN_gap_with_the_coupling_eV": 3.68, "valence_top_at": "X", "conduction_bottom_at": "Γ", "valence_spin_splitting_meV": 0, "valence_spin_splitting_coefficient_α_eV_Å": "under 0.05", "conduction_spin_splitting_meV": 0, "conduction_spin_splitting_coefficient_α_eV_Å": "under 0.05"}, "structure": {"cell": {"a": 5.85, "c": 8.263}, "sites": [["Mg", "4a", 0, 0.2448, 0], ["Ga", "4b", 0.5, 0.2427, 0], ["Ga", "4c", 0.2534, 0.2534, 0.375], ["O", "8d", 0.0106, 0.2579, 0.7509], ["O", "8d", 0.258, 0.4865, 0.9899]], "relaxed_in": "r²SCAN", "starting_structure": "a calculated one from the Open Quantum Materials Database"}, "ground_state": {"method": "r²SCAN", "program": "dft", "energy_above_hull_meV_per_atom": 0, "magnetic_order": "none"}, "notes_on_the_results": {"notes": ["Without the coupling, neither edge is a threefold level that lies clear of the other bands, so no split-off energy is given.", "Spins at the valence edge: the band's two branches lie within 1 meV of each other. Near X they have no splitting that is linear in k, or one with a coefficient under 0.05 eV Å.", "Spins at the conduction edge: the band's two branches lie within 1 meV of each other. Near Γ they have no splitting that is linear in k, or one with a coefficient under 0.05 eV Å."]}, "run_times": {"this_property": ["r²SCAN+SOC single point with band energies (28 atoms, 36 k-points, with a search for the band edges): 5.5 min on 16 vCPUs (AMD EPYC)."]}}